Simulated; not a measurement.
{"step": "BH3* → BH2* + H*", "covered_by": "O*, 12 in the cell, or 11.8 a nm²", "face": "Ru(0001)", "about": "Part of a network of reactions for the thermal atomic layer deposition of Ru on itself. The slab was cut from the crystal at rev-vdW-DF2's lattice (a = 2.711, c = 4.276 Å), and is 6.4 Å thick, with its lowest 50% of atoms held. In rev-vdW-DF2's tests of this slab with Cl, CO and an adatom, a finer k-mesh than the energies' moved an energy of adsorption by up to 0.01 eV (0.5%), a wider cell (where the site was the same) by 0.01 eV (0.6%), and more held layers by 0.07 eV (3.3%), where the percentages are of those energies' mean size.", "method": "Plane-wave PAW DFT in our DFT code. rev-vdW-DF2 made the structures and vibrations, from starts that learned potentials proposed, and r²SCAN+rVV10, optB88-vdW and RPBE are single points on those structures. optB88-vdW is close kin to rev-vdW-DF2, so their agreement shows little. RPBE has no dispersion, so it binds large fragments too weakly, to the slab and to each other. A star marks what is adsorbed. Energies are electronic, with no zero-point energy unless they say so. PET-MAD ran with D3 dispersion. The slab is Ru64, with its lowest 32 atoms held, in a cell of 1.02 nm² by 22.5 Å, with a dipole correction. Its k-mesh is 2×2 shifted for structures and 3×3 shifted for energies, which are extrapolated from a Gaussian smearing of 0.2 eV. Each energy had a search for lower electronic states. rev-vdW-DF2's also tested for a magnet, and the other methods have spin only where it found one. In a bond or a structure the slab's atoms are marked (s) and the layer's (l), and z is from the slab's highest atom under the layer alone. Atoms count as bonded within 1.22 times the sum of their covalent radii plus 0.1 Å, and hollows of different stacking aren't told apart. Wavenumbers are with the slab held still, so by the reduced mass the stretch of a bond to one of its atoms is too low, by up to about half where that atom is much the lighter. The layer is held still too, so the stretch of a heavy atom's bond to one of its light atoms can be several times too low. The layer's copies are spectators, and whatever the equation names is added to them. Every structure has that same count, which stay whole on the slab but are arranged anew, and its energy is taken against the layer alone, as its own search arranged it, which needn't be the lowest way. What is added can squeeze the spectators into the rest of a small cell, which can cost more than on a wide face at this coverage. Only a metal atom that is added, bare or in a complex, may bond to spectators, and not if one of its ligands is their like. Any other bond to one counts as another species, and so as another step. Whether such a layer would form, or last at a process's temperature, isn't tested here. Each reactant and product is at its lowest found, in a cell of its own with the whole layer.", "the_layer_alone_in_rev-vdW-DF2": {"copies_by_their_bonds": {"O to 3 Ru": 12}}, "search": "The learned potential PET-MAD began 18 scans and 40 guesses with the bonds half made, tried tops in 64 further arrangements of the spectators, and refined the lowest. DFT tried 2 of its lowest paths, and a lower one may exist. Moves between sites, of the spectators too, are taken to be faster than the step.", "known_errors": ["Against 15 barriers of small molecules on Ru, Rh, Ir and NiAl, derived from measurements (three are those of functionals that match molecular beams, one of them RPBE), the mean absolute error was 0.41 eV (46% of the mean size) in rev-vdW-DF2, 0.50 (55%) in r²SCAN+rVV10, 0.35 (39%) in optB88-vdW and 0.16 (18%) in RPBE. On average rev-vdW-DF2 put the 7 from the gas 0.56 eV (77%) too low, the 5 splittings on the surface 0.29 eV (31%) too low and the 3 recombinations 0.28 eV (22%) too high. In rev-vdW-DF2, 29 differences between them of over 0.2 eV (0.87 on average) were 58% off, and 86% had the right sign. So rev-vdW-DF2 missed our pass mark (0.2 eV and 25%, with differences under 50% off and 85% right in sign). RPBE met it. Trends between faces are barely tested. No measured case had a halogen, a precursor or a large ligand, or was on Mo or a silicide.", "That check is of clean faces. Among spectators only two values were checked, water's binding among O on Ru and CO's barrier to burning among O on Rh (with 0.44 of a layer, against the measured 0.5), and the mean absolute error was 0.18 eV (20% of the mean size) in rev-vdW-DF2, 0.33 (37%) in r²SCAN+rVV10, 0.18 (21%) in optB88-vdW and 0.27 (30%) in RPBE. These are too few for a pass.", "A lower arrangement may exist. A fragment that is no step's reactant has seldom had such a start.", "Of 161 random states and tops on covered faces, a search twice as long from another seed found one lower by over 0.1 eV for 29 (18%), by 1.12 eV at most, and only a higher one for 25. It found one for 1 of the 2 that had none.", "In 14 random cases with no spin in the narrower cells, VASP's r²SCAN+rVV10 gave the saddles' heights over their two ends within 0.008 eV of this program's on average (1.0% of their mean size), and 0.04 eV at worst."], "outcome": "The top is a saddle that was converged on DFT's forces, with a negative curvature along its mode. DFT relaxations from its two sides gave the structures before and after it. Those could stop at 0.05 eV/Å, so either may be a shelf and no true minimum.", "top_above_the_reactants_eV": {"covered": {"rev-vdW-DF2": 0.15, "r²SCAN+rVV10": 0.14, "optB88-vdW": 0.18, "RPBE": 0.18, "range": "0.04 eV, 25% of their mean size (0.04 eV without RPBE)"}, "clean": {"rev-vdW-DF2": 0.31, "r²SCAN+rVV10": 0.28, "optB88-vdW": 0.32, "RPBE": 0.33}}, "top_above_the_free_molecule_eV": {"covered": {"rev-vdW-DF2": -1.31, "r²SCAN+rVV10": -1.62, "optB88-vdW": -1.07, "RPBE": -0.61, "range": "1.01 eV, 88% of their mean size (0.55 eV without RPBE)", "signs": "agree"}, "clean": {"rev-vdW-DF2": -2.7, "r²SCAN+rVV10": -3.06, "optB88-vdW": -2.44, "RPBE": -2.04}}, "top_above_the_products_eV": {"covered": {"rev-vdW-DF2": 0.21, "r²SCAN+rVV10": 0.19, "optB88-vdW": 0.2, "RPBE": 0.19, "range": "0.02 eV, 10% of their mean size (0.02 eV without RPBE)"}, "clean": {"rev-vdW-DF2": 0.23, "r²SCAN+rVV10": 0.23, "optB88-vdW": 0.21, "RPBE": 0.21}}, "reaction_energy_eV": {"covered": {"rev-vdW-DF2": -0.06, "r²SCAN+rVV10": -0.05, "optB88-vdW": -0.02, "RPBE": -0.01, "range": "0.05 eV, of values near zero (0.04 eV without RPBE)", "signs": "too near zero to tell"}, "clean": {"rev-vdW-DF2": 0.08, "r²SCAN+rVV10": 0.05, "optB88-vdW": 0.11, "RPBE": 0.12}}, "rise_of_the_top_from_the_clean_face_eV": {"rev-vdW-DF2": 1.38, "r²SCAN+rVV10": 1.43, "optB88-vdW": 1.36, "RPBE": 1.43, "range": "0.07 eV, 5% of their mean size (0.07 eV without RPBE)", "signs": "agree"}, "rates": {"about": "By transition-state theory, at kT/h over the highest in free energy of the top and the two sides, with no tunnelling, diffusion or count of equivalent paths. Where two fragments meet, a constant is per site, and is to be multiplied by both coverages. The adsorbate's atoms vibrate harmonically on a rigid slab, with imaginary modes and those under 50 cm⁻¹ raised to that, which understates the entropy of what is loosely bound. They leave out the layer's own vibrations and the entropy of its arrangements.", "°C": [200, 300, 400], "forward": {"rev-vdW-DF2_zero_point_change_to_the_top_eV": -0.08, "rev-vdW-DF2_prefactor_over_the_top_at_300_°C_per_s": "1.0e+13", "log10_rate_constant_per_s": {"rev-vdW-DF2": [12.2, 12.4, 12.6], "r²SCAN+rVV10": [12.3, 12.5, 12.6], "optB88-vdW": [11.9, 12.1, 12.3], "RPBE": [11.9, 12.1, 12.3], "range": [0.4, 0.4, 0.3], "range_without_RPBE": [0.4, 0.4, 0.3]}}, "backward": {"rev-vdW-DF2_zero_point_change_to_the_top_eV": -0.02, "rev-vdW-DF2_prefactor_over_the_top_at_300_°C_per_s": "1.1e+13", "log10_rate_constant_per_s": {"rev-vdW-DF2": [11.0, 11.4, 11.7], "r²SCAN+rVV10": [11.2, 11.6, 11.8], "optB88-vdW": [11.1, 11.5, 11.8], "RPBE": [11.2, 11.5, 11.8], "range": [0.2, 0.2, 0.1], "range_without_RPBE": [0.2, 0.2, 0.1]}}, "from_the_gas": {"about": "Of an ideal gas that is trapped at every collision, and then either leaves or takes this step, on 15 sites a nm². It assumes a free way to where the path begins, which may be a ready hole in the layer, so the real chance may be orders of magnitude lower.", "collisions_per_site_and_s_at_10_Pa": [22000.0, 20000.0, 18000.0], "log10_chance_per_collision_if_the_way_in_is_free": {"rev-vdW-DF2": [0.0, 0.0, 0.0], "r²SCAN+rVV10": [0.0, 0.0, 0.0], "optB88-vdW": [0.0, 0.0, 0.0], "RPBE": [0.0, 0.0, 0.0], "range": [0.0, 0.0, 0.0], "range_without_RPBE": [0.0, 0.0, 0.0]}}}, "in_rev-vdW-DF2": {"apart": {"BH3*": "B to 3 Ru; H to 1 Ru (×2)", "BH2*": "B to 3 Ru; H to 1 Ru", "H*": "H to 3 Ru"}, "along_the_path": {"before": {"eV_against_the_top_on_the_structures_mesh": -0.06, "parting_B1–H2_Å": 1.4, "bonded": "B to 3 Ru; H to 1 Ru (×2)"}, "top": {"eV_against_the_top_on_the_structures_mesh": 0.0, "parting_B1–H2_Å": 1.79, "bonded": "B to 3 Ru; H to 1 Ru (×2)"}, "after": {"eV_against_the_top_on_the_structures_mesh": -0.06, "parting_B1–H2_Å": 2.57, "bonded": "B to 3 Ru; H to 3 Ru; H to 1 Ru"}}, "at_the_top": {"bonds_to_the_slab_Å": {"B1–Ru(s)": [2.15, 2.16, 2.26], "H2–Ru(s)": [1.67], "H4–Ru(s)": [1.75]}, "own_bonds_Å": {"B1–H3": 1.2, "B1–H4": 1.36}, "bader_charge_e": -0.04, "bader_charges_e": {"B1": 0.91, "H2": -0.11, "H3": -0.5, "H4": -0.35}, "work_function_eV": {"the_layer_alone": 6.48, "with_it": 6.28}, "wavenumbers_cm-1": "396i 282 375 491 550 647 694 750 1396 1703 1721 2586", "to_the_nearest_spectators_Å": ["B1–O(l) 2.78", "B1–O(l) 2.80", "B1–O(l) 2.90"], "structure_Å": "B1 0.00 0.00 1.51; H2 -0.88 -1.54 1.33; H3 -0.25 0.27 2.65; H4 1.23 -0.56 1.61; Ru(s) -1.41 -0.65 0.02; Ru(s) 1.25 -0.62 -0.14; Ru(s) -0.08 1.70 0.03; O(l) 1.29 2.45 1.25; O(l) -2.78 0.15 1.22; O(l) -1.45 2.50 1.24"}}, "doubts": ["The barrier to getting through the layer from the gas has no estimate here, and may be what limits this step."], "run_times": ["a search for a fragment's layers with the learned potential PET-MAD (82 atoms): 707 s on 16 vCPUs (AMD EPYC).", "anneals by molecular dynamics, and relaxations with a learned potential, and not DFT (76 atoms): 113 s on one shared H100.", "relaxations with a learned potential, and not DFT (76 atoms): 1 s on one shared H100.", "rev-vdW-DF2 relaxation of a slab in our DFT code, 4 runs (76 atoms): 34 to 38 s each on 16 vCPUs (AMD EPYC).", "rev-vdW-DF2 single point on a slab in our DFT code, with a search for lower electronic states, 3 runs (76 to 80 atoms): 17 to 280 s each on 16 vCPUs (AMD EPYC).", "a search for a fragment's poses with the learned potential PET-MAD (68 atoms): 91 s on 16 vCPUs (AMD EPYC).", "a search for a step's saddles with the learned potential PET-MAD, 2 runs (68 to 80 atoms): 437 to 559 s each on 16 vCPUs (AMD EPYC, Intel Xeon).", "a search for a fragment's poses among spectators with the learned potential PET-MAD (80 atoms): 136 s on 16 vCPUs (Intel Xeon).", "rev-vdW-DF2 search for a saddle and its ends in our DFT code, with the learned potential PET-MAD choosing the steps (80 atoms): 434 s on 16 vCPUs (AMD EPYC).", "r²SCAN+rVV10 single point on a slab in our DFT code, with a search for lower electronic states, 2 runs (76 to 80 atoms): 132 to 183 s each on 16 vCPUs (AMD EPYC).", "optB88-vdW single point on a slab in our DFT code, with a search for lower electronic states, 2 runs (76 to 80 atoms): 44 to 74 s each on 16 vCPUs (AMD EPYC, Intel Xeon).", "RPBE single point on a slab in our DFT code, with a search for lower electronic states, 2 runs (76 to 80 atoms): 33 to 37 s each on 16 vCPUs (AMD EPYC).", "rev-vdW-DF2 force constants of an adsorbate by finite differences in our DFT code (80 atoms): 1,272 s on 16 vCPUs (Intel Xeon)."]}